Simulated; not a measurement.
{"formula": "CaBi2NiO6", "space_group": "P2_1/c", "property": "electric field gradients and quadrupole couplings", "method": {"name": "r²SCAN+U (U = 2.4 eV on Ni)", "program": "our DFT code", "known_error": "In our tests on 74 crystals, none a known magnet or with a U, 83 quadrupole couplings lay typically 10% from the measured ones, but small ones can be far off, and in four salts with nearly degenerate d orbitals Fe's Mössbauer splittings were mostly 1.6 to 3 times too large."}, "notes": ["The gradients are for atoms at rest. Vzz is the tensor's principal value of largest size. A coupling is the size of eQVzz/h, for the isotope's tabulated quadrupole moment Q (Stone, IAEA, INDC(NDS)-0833, 2021, and for Bi arXiv:2503.19488). A site's number counts its element's sites in the structure's order. The gradients are calculated with harder PAW data than usual, which can change the gradients at elements other than Bi by about a tenth.", "Spin–orbit coupling is left out, which can move the gradients at and beside Bi. In our tests it moved some heavy elements' by next to nothing, and Bi's in Bi₂Se₃ by over half.", "The gradient at Ni is less sure than the known error says. In our repeats of gradients over 0.3 × 10²¹ V/m² that passed our other checks, our DFT code's and VASP's sizes differed by over a quarter at 17 of 48 sites of Ni and 12 of 44 of Ir, against 4% of all others.", "The remaining notes are on the crystal's structure and ground state.", "In a compound of low-spin Fe, Co or Ni without moments, the gap in r²SCAN+U can be too wide as well as too narrow."], "caution": "Some of these results are doubtful; see the notes after them.", "structure": {"cell": {"a": 5.279, "b": 6.143, "c": 9.618, "beta": 123.52}, "sites": [["Ca", "2a", 0, 0, 0], ["Bi", "4e", 0.2081, 0.0677, 0.7208], ["Ni", "2d", 0.5, 0, 0.5], ["O", "4e", 0.1804, 0.16, 0.4842], ["O", "4e", 0.2409, 0.7535, 0.428], ["O", "4e", 0.3653, 0.0644, 0.2777]], "relaxed_in": "r²SCAN+U (U = 2.4 eV on Ni)", "starting_structure": "a calculated one from the Open Quantum Materials Database"}, "values": {"sites": {"Ca": {"Vzz_1e21_V_per_m2": -3.53, "asymmetry": 0.65, "isotope": "43Ca", "quadrupole_coupling_size_MHz": 3.48, "highest_NQR_line_MHz": 0.712}, "Bi": {"Vzz_1e21_V_per_m2": -30.6, "asymmetry": 0.51, "Vzz_axis": "at 40° to its shortest bond (to O)", "isotope": "209Bi", "quadrupole_coupling_size_MHz": 312, "highest_NQR_line_MHz": 50.9}, "Ni": {"Vzz_1e21_V_per_m2": -2.6, "asymmetry": 0.57, "isotope": "61Ni", "quadrupole_coupling_size_MHz": 10.2, "highest_NQR_line_MHz": 5.37}, "O1": {"Vzz_1e21_V_per_m2": 6.82, "asymmetry": 0.89, "isotope": "17O", "quadrupole_coupling_size_MHz": 4.22, "highest_NQR_line_MHz": 1.14}, "O2": {"Vzz_1e21_V_per_m2": 9.66, "asymmetry": 0.88, "isotope": "17O", "quadrupole_coupling_size_MHz": 5.98, "highest_NQR_line_MHz": 1.61}, "O3": {"Vzz_1e21_V_per_m2": 8.24, "asymmetry": 0.8, "isotope": "17O", "quadrupole_coupling_size_MHz": 5.1, "highest_NQR_line_MHz": 1.4}}}, "ground_state": {"method": "r²SCAN+U", "program": "our DFT code", "energy_above_hull_meV_per_atom": 106, "magnetic_order": "none"}, "notes_on_the_results": {"notes": ["By Löwdin's projections, Bi's p orbital along the axis of Vzz holds 0.62 electrons, and the two across it 0.53 each on average. These counts move charge from anions to cations, so they compare only between sites with like neighbours, and to about 0.03 electron. In our tests an imbalance of under 0.2 electron followed the gradient poorly.", "Where the asymmetry is near 1, Vzz's sign and axis say little.", "The remaining notes are on the crystal's structure and ground state.", "Started from a learned potential's guess instead, DFT relaxes the crystal into another form, with space group P2_1/c and 13.22 Å³ per atom, which is 4 meV per atom lower."]}, "run_times": {"this_property": ["Our DFT code, r²SCAN+U single point with electric field gradients (20 atoms, 144 k-points, 800 eV cutoff): 30 s on 16 vCPUs (AMD EPYC).", "Our DFT code, r²SCAN+U single point (20 atoms, 144 k-points): 21 s on 16 vCPUs (AMD EPYC).", "Together these used 14 vCPU-minutes."]}}